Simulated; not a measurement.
{"formula": "HgFePuO6", "space_group": "P-31c", "property": "band gap", "method": {"name": "HSE06, without phonons or spin–orbit coupling", "program": "dft", "known_error": "We have no test on such magnets, and in our tests on four magnetic dioxides of actinides HSE06 missed the measured gap by 0.3 eV on average."}, "notes": ["The least direct gap is taken within one spin.", "HSE06's band edges were sought on its k-mesh, at points where the ground state's bands lie at or near their edges, and where its own levels pointed to a narrower gap. So a place that symmetry doesn't fix is usually taken from those bands, and is only rough.", "Spin–orbit coupling, which is left out, splits a partly filled f shell, and may change this gap markedly.", "Coordinates of k are in the reciprocal axes of the conventional cell.", "The remaining notes are on the crystal's structure and ground state.", "A partly filled 5f shell has several states in r²SCAN, and a calculation can end in one that is up to 0.1 eV per atom above the lowest, with another gap and another ranking of the magnetic orders.", "r²SCAN puts the filled 5f levels of plutonium too high and the empty ones too low, so the real gap may be much wider than r²SCAN's, as it was by 1.5 to 2 eV in our tests of three dioxides.", "r²SCAN+U can choose the wrong magnetic order, or give one to a crystal that really has none."], "caution": "The crystal's structure or ground state is in some doubt; see the notes after the results.", "values": {"band_gap_eV": 2.02, "gap_type": "indirect", "valence_top_at": "near k = (0.46, −0.21, 0.27)", "conduction_bottom_at": "Γ", "least_direct_gap_eV": 2.08, "least_direct_gap_at": "Γ", "band_gap_with_spin_orbit_eV": null, "sizes_of_the_largest_moments_within_atomic_spheres_μB": {"Fe": 3.99, "Pu": 1.37}}, "structure": {"cell": {"a": 5.329, "c": 9.707}, "sites": [["Hg", "2b", 0, 0, 0], ["Fe", "2c", "1/3", "2/3", 0.25], ["Pu", "2d", "2/3", "1/3", 0.25], ["O", "12i", 0.0027, 0.363, 0.6399]], "relaxed_in": "r²SCAN+U (U = 2.5 eV on Fe)", "starting_structure": "a calculated one from the Alexandria database"}, "ground_state": {"method": "r²SCAN+U", "program": "dft", "energy_above_hull_meV_per_atom": 99, "band_gap_eV": 1.02, "band_gap_with_spin_orbit_eV": 1.0, "magnetic_order": "ferromagnetic"}, "notes_on_the_results": {"notes": ["Both edges belong to the majority spin.", "HSE06 with spin–orbit coupling isn't set up here for magnets. The change that the coupling makes in r²SCAN+U would leave a gap of 2.00 eV, but what it does to this partly filled shell there needn't hold in HSE06.", "The remaining notes are on the crystal's structure and ground state.", "The ground state's moments on plutonium are the spins alone, without the orbital moments that spin–orbit coupling brings. The real moments on plutonium, and their order, may be quite different, or they may vanish."]}, "run_times": {"this_property": ["HSE06 single point with band energies, 2 runs (18 atoms, 48 k-points, bands at 3 k-points, spin-polarised): 2.8 to 2.9 min each on 16 vCPUs (AMD EPYC).", "PBEsol+U single point, 2 runs (18 atoms, 12 k-points, spin-polarised): 11 to 12 s each on 4 vCPUs (Intel Xeon).", "PBEsol+U search for the lowest filling of the orbitals (18 atoms, 12 k-points, spin-polarised, light settings): 2.3 min on 4 vCPUs (Intel Xeon).", "Together these used 1.7 vCPU-hours."]}}